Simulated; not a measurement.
{"material": "amorphous Zr₀.₈Dy₀.₂O₁.₉ on GaN", "family": "amorphous insulators on GaN and silicon carbide", "design": {"channel": "GaN", "host": "Zr", "guest": "Dy", "share": 0.2, "nitrogen": 0}, "what": "one periodic stack of amorphous Zr₀.₈Dy₀.₂O₁.₉ and GaN(0001), with two interfaces", "formula": "Dy8Ga120Zr32H18N120O85", "method": "Quenched from the melt with the learned potential PET-MAD, and partly relaxed in r²SCAN (our DFT code) with the channel's inner planes held. The barriers use this stack's line-up, HSE06 edges for the channel, and dielectric-dependent PBE0 edges for the vibrating glass. The channel is two mirrored halves, whose backs are capped with hydrogen and face each other across a gap.", "check_against_measurements": {"summary": "Barriers for holes were compared with 18 photoemission values from three groups, mostly of simple oxides on GaN. A change of insulator within one group's values was 0.63 eV off, against 1.03 eV for predicting no change, but among the metal oxides alone it was hardly better than predicting no change. Barriers for electrons failed the same check (1.6 eV off, no better than no change), and oxynitrides, the interface's own dipole and the other properties are unchecked.", "properties": {"barrier for holes": {"bar": "missed, with an error in a change of 0.63 eV, where 0.5 was allowed and predicting no change gives 1.03", "least_change_taken_as_resolved": "0.65 eV"}}, "failed": {"barrier for electrons": "an error in a change of 1.63 eV, against a bar of 0.50 and 1.60 for predicting no change"}}, "known_limit": "Against 12 measured cases on GaN and SiC, ten of this method's conduction edges were within about 0.8 eV, as often high as low. MgO's was about 3 eV too low, and that of an oxide of Al and Ti 1.5 eV too high. So a change in the barrier for electrons between insulators was no better than predicting none. Where our DFT code holds a lanthanide's 4f shell in the core, it uses pslibrary's PAW files with an added f projector. That projector was set by agreement with VASP, so a repeat in VASP isn't wholly independent.", "caveats": ["The learned potential treated Dy as Y. DFT has Dy with its 4f shell in the core, so the edges leave out any 4f levels.", "By our own rule, a cell is partly crystallised if its cations' strongest Bragg peak is over half a perfect crystal's. Glassy ones have 0.15 to 0.4 of it, and some lie between.", "The hybrid's gaps of these glasses can miss those of real films by about 2 eV either way. Silica's is 9.9 eV against a measured 8.9 (Afanas'ev and Stesmans, 2000), and MgO's barriers on GaN are 2.3 eV for holes and 0.1 for electrons, against a measured 1.2 and 2.8 (Supardan and colleagues, 2019)."], "against_photoemission": "This very pair wasn't compared. In the check's ZrO₂ on GaN, the insulator's conduction edge over the channel's valence edge is 0.32 eV below one group's measured value, and the barrier for holes is 0.75 eV above one group's measured value. This design may miss by another amount.", "quench_ps": 13.8, "partly_crystallised": false, "strongest_bragg_peak_of_the_cations": 0.295, "barriers_ev": {"electrons": 1.118, "holes": 1.298}, "r2scan_gap_at_one_k_point_ev": 2.338, "largest_force_left_ev_angstrom": 0.504, "structure_from_learned_potential": {"lattice_angstrom": [[9.567, 5.524, 0.0], [-9.567, 5.524, 0.0], [0.0, 0.0, 46.96]], "sites_fractional": [["Ga", 0.9956, 0.5029, 0.5948], ["Ga", 0.1741, 0.8328, 0.5978], ["Ga", 0.9974, 0.9932, 0.5962], ["Ga", 0.1661, 0.3375, 0.5965], ["Ga", 0.3322, 0.6645, 0.5948], ["Ga", 0.3347, 0.169, 0.5983], ["Ga", 0.4991, 0.5019, 0.5991], ["Ga", 0.6696, 0.8365, 0.5985], ["Ga", 0.5046, 0.0075, 0.5974], ["Ga", 0.6675, 0.3352, 0.5976], ["Ga", 0.8289, 0.6659, 0.6], ["Ga", 0.8373, 0.1683, 0.5967], ["N", 0.1665, 0.666, 0.5824], ["N", 0.3375, 0.0059, 0.5837], ["N", 0.1659, 0.1669, 0.5852], ["N", 0.3353, 0.4998, 0.5828], ["N", 0.5017, 0.8371, 0.5849], ["N", 0.4996, 0.3354, 0.5848], ["N", 0.6654, 0.6682, 0.5847], ["N", 0.8335, 0.9988, 0.583], ["N", 0.6709, 0.1705, 0.5838], ["N", 0.8284, 0.5021, 0.5834], ["N", 0.0011, 0.8262, 0.5844], ["N", 0.0005, 0.3369, 0.583], ["Ga", 0.1666, 0.667, 0.5414], ["Ga", 0.3339, 0.001, 0.5423], ["Ga", 0.1669, 0.1666, 0.5426], ["Ga", 0.3342, 0.4998, 0.5418], ["Ga", 0.5011, 0.8345, 0.5425], ["Ga", 0.4999, 0.3338, 0.5428], ["Ga", 0.6667, 0.6668, 0.543], ["Ga", 0.8329, 0.9994, 0.5419], ["Ga", 0.6674, 0.1674, 0.5422], ["Ga", 0.832, 0.5007, 0.5421], ["Ga", 0.9997, 0.831, 0.5427], ["Ga", 0.0001, 0.3336, 0.5418], ["N", 0.0, 0.5, 0.5285], ["N", 0.1667, 0.8333, 0.5285], ["N", 0.0, 0.0, 0.5285], ["N", 0.1667, 0.3333, 0.5285], ["N", 0.3333, 0.6667, 0.5285], ["N", 0.3333, 0.1667, 0.5285], ["N", 0.5, 0.5, 0.5285], ["N", 0.6667, 0.8333, 0.5285], ["N", 0.5, 0.0, 0.5285], ["N", 0.6667, 0.3333, 0.5285], ["N", 0.8333, 0.6667, 0.5285], ["N", 0.8333, 0.1667, 0.5285], ["Ga", 0.0, 0.5, 0.4869], ["Ga", 0.1667, 0.8333, 0.4869], ["Ga", 0.0, 0.0, 0.4869], ["Ga", 0.1667, 0.3333, 0.4869], ["Ga", 0.3333, 0.6667, 0.4869], ["Ga", 0.3333, 0.1667, 0.4869], ["Ga", 0.5, 0.5, 0.4869], ["Ga", 0.6667, 0.8333, 0.4869], ["Ga", 0.5, 0.0, 0.4869], ["Ga", 0.6667, 0.3333, 0.4869], ["Ga", 0.8333, 0.6667, 0.4869], ["Ga", 0.8333, 0.1667, 0.4869], ["N", 0.1667, 0.6667, 0.4732], ["N", 0.3333, 1.0, 0.4732], ["N", 0.1667, 0.1667, 0.4732], ["N", 0.3333, 0.5, 0.4732], ["N", 0.5, 0.8333, 0.4732], ["N", 0.5, 0.3333, 0.4732], ["N", 0.6667, 0.6667, 0.4732], ["N", 0.8333, 1.0, 0.4732], ["N", 0.6667, 0.1667, 0.4732], ["N", 0.8333, 0.5, 0.4732], ["N", 0.0, 0.8333, 0.4732], ["N", 1.0, 0.3333, 0.4732], ["Ga", 0.1667, 0.6667, 0.4316], ["Ga", 0.3333, 1.0, 0.4316], ["Ga", 0.1667, 0.1667, 0.4316], ["Ga", 0.3333, 0.5, 0.4316], ["Ga", 0.5, 0.8333, 0.4316], ["Ga", 0.5, 0.3333, 0.4316], ["Ga", 0.6667, 0.6667, 0.4316], ["Ga", 0.8333, 1.0, 0.4316], ["Ga", 0.6667, 0.1667, 0.4316], ["Ga", 0.8333, 0.5, 0.4316], ["Ga", 0.0, 0.8333, 0.4316], ["Ga", 1.0, 0.3333, 0.4316], ["N", 0.0, 0.5, 0.4179], ["N", 0.1667, 0.8333, 0.4179], ["N", 0.0, 0.0, 0.4179], ["N", 0.1667, 0.3333, 0.4179], ["N", 0.3333, 0.6667, 0.4179], ["N", 0.3333, 0.1667, 0.4179], ["N", 0.5, 0.5, 0.4179], ["N", 0.6667, 0.8333, 0.4179], ["N", 0.5, 0.0, 0.4179], ["N", 0.6667, 0.3333, 0.4179], ["N", 0.8333, 0.6667, 0.4179], ["N", 0.8333, 0.1667, 0.4179], ["Ga", 0.0, 0.5, 0.3763], ["Ga", 0.1667, 0.8333, 0.3763], ["Ga", 0.0, 0.0, 0.3763], ["Ga", 0.1667, 0.3333, 0.3763], ["Ga", 0.3333, 0.6667, 0.3763], ["Ga", 0.3333, 0.1667, 0.3763], ["Ga", 0.5, 0.5, 0.3763], ["Ga", 0.6667, 0.8333, 0.3763], ["Ga", 0.5, 0.0, 0.3763], ["Ga", 0.6667, 0.3333, 0.3763], ["Ga", 0.8333, 0.6667, 0.3763], ["Ga", 0.8333, 0.1667, 0.3763], ["N", 0.1667, 0.6667, 0.3626], ["N", 0.3333, 1.0, 0.3626], ["N", 0.1667, 0.1667, 0.3626], ["N", 0.3333, 0.5, 0.3626], ["N", 0.5, 0.8333, 0.3626], ["N", 0.5, 0.3333, 0.3626], ["N", 0.6667, 0.6667, 0.3626], ["N", 0.8333, 1.0, 0.3626], ["N", 0.6667, 0.1667, 0.3626], ["N", 0.8333, 0.5, 0.3626], ["N", 0.0, 0.8333, 0.3626], ["N", 1.0, 0.3333, 0.3626], ["H", 0.3333, 1.0, 0.3409], ["H", 0.1667, 0.1667, 0.3409], ["H", 0.3333, 0.5, 0.3409], ["H", 0.5, 0.8333, 0.3409], ["H", 0.6667, 0.6667, 0.3409], ["H", 0.6667, 0.1667, 0.3409], ["H", 0.8333, 0.5, 0.3409], ["H", 0.0, 0.8333, 0.3409], ["H", 1.0, 0.3333, 0.3409], ["Ga", 0.0009, 0.4986, 0.0004], ["Ga", 0.1696, 0.833, 0.9992], ["Ga", 0.9995, 0.9986, 0.9978], ["Ga", 0.1645, 0.3277, 0.0005], ["Ga", 0.3326, 0.6634, 0.0018], ["Ga", 0.333, 0.1619, 0.0033], ["Ga", 0.4944, 0.4923, 0.9996], ["Ga", 0.6642, 0.8243, 0.9989], ["Ga", 0.4995, 0.9953, 0.0026], ["Ga", 0.6661, 0.3288, 0.0001], ["Ga", 0.8323, 0.6585, 0.9966], ["Ga", 0.8265, 0.158, 0.0018], ["N", 0.1666, 0.6657, 0.0139], ["N", 0.3327, 0.9947, 0.0151], ["N", 0.1636, 0.161, 0.0142], ["N", 0.3295, 0.495, 0.0142], ["N", 0.5017, 0.8281, 0.0141], ["N", 0.5008, 0.3313, 0.0142], ["N", 0.6658, 0.6593, 0.0119], ["N", 0.8302, 0.991, 0.0135], ["N", 0.6644, 0.1633, 0.0149], ["N", 0.834, 0.498, 0.0135], ["N", 0.9986, 0.8293, 0.0112], ["N", 0.9965, 0.3285, 0.013], ["Ga", 0.1666, 0.667, 0.0553], ["Ga", 0.3328, 0.9987, 0.0561], ["Ga", 0.1654, 0.1655, 0.0555], ["Ga", 0.333, 0.4991, 0.0555], ["Ga", 0.501, 0.8326, 0.0556], ["Ga", 0.5009, 0.3338, 0.0555], ["Ga", 0.6672, 0.6658, 0.0543], ["Ga", 0.8331, 0.9981, 0.055], ["Ga", 0.6667, 0.167, 0.0559], ["Ga", 0.8336, 0.5006, 0.0549], ["Ga", 0.9995, 0.8327, 0.0538], ["Ga", 0.9998, 0.3331, 0.0551], ["N", 0.0, 0.5, 0.0689], ["N", 0.1667, 0.8333, 0.0689], ["N", 0.0, 0.0, 0.0689], ["N", 0.1667, 0.3333, 0.0689], ["N", 0.3333, 0.6667, 0.0689], ["N", 0.3333, 0.1667, 0.0689], ["N", 0.5, 0.5, 0.0689], ["N", 0.6667, 0.8333, 0.0689], ["N", 0.5, 0.0, 0.0689], ["N", 0.6667, 0.3333, 0.0689], ["N", 0.8333, 0.6667, 0.0689], ["N", 0.8333, 0.1667, 0.0689], ["Ga", 0.0, 0.5, 0.1106], ["Ga", 0.1667, 0.8333, 0.1106], ["Ga", 0.0, 0.0, 0.1106], ["Ga", 0.1667, 0.3333, 0.1106], ["Ga", 0.3333, 0.6667, 0.1106], ["Ga", 0.3333, 0.1667, 0.1106], ["Ga", 0.5, 0.5, 0.1106], ["Ga", 0.6667, 0.8333, 0.1106], ["Ga", 0.5, 0.0, 0.1106], ["Ga", 0.6667, 0.3333, 0.1106], ["Ga", 0.8333, 0.6667, 0.1106], ["Ga", 0.8333, 0.1667, 0.1106], ["N", 0.1667, 0.6667, 0.1242], ["N", 0.3333, 1.0, 0.1242], ["N", 0.1667, 0.1667, 0.1242], ["N", 0.3333, 0.5, 0.1242], ["N", 0.5, 0.8333, 0.1242], ["N", 0.5, 0.3333, 0.1242], ["N", 0.6667, 0.6667, 0.1242], ["N", 0.8333, 1.0, 0.1242], ["N", 0.6667, 0.1667, 0.1242], ["N", 0.8333, 0.5, 0.1242], ["N", 0.0, 0.8333, 0.1242], ["N", 1.0, 0.3333, 0.1242], ["Ga", 0.1667, 0.6667, 0.1659], ["Ga", 0.3333, 1.0, 0.1659], ["Ga", 0.1667, 0.1667, 0.1659], ["Ga", 0.3333, 0.5, 0.1659], ["Ga", 0.5, 0.8333, 0.1659], ["Ga", 0.5, 0.3333, 0.1659], ["Ga", 0.6667, 0.6667, 0.1659], ["Ga", 0.8333, 1.0, 0.1659], ["Ga", 0.6667, 0.1667, 0.1659], ["Ga", 0.8333, 0.5, 0.1659], ["Ga", 0.0, 0.8333, 0.1659], ["Ga", 1.0, 0.3333, 0.1659], ["N", 0.0, 0.5, 0.1795], ["N", 0.1667, 0.8333, 0.1795], ["N", 0.0, 0.0, 0.1795], ["N", 0.1667, 0.3333, 0.1795], ["N", 0.3333, 0.6667, 0.1795], ["N", 0.3333, 0.1667, 0.1795], ["N", 0.5, 0.5, 0.1795], ["N", 0.6667, 0.8333, 0.1795], ["N", 0.5, 0.0, 0.1795], ["N", 0.6667, 0.3333, 0.1795], ["N", 0.8333, 0.6667, 0.1795], ["N", 0.8333, 0.1667, 0.1795], ["Ga", 0.0, 0.5, 0.2212], ["Ga", 0.1667, 0.8333, 0.2212], ["Ga", 0.0, 0.0, 0.2212], ["Ga", 0.1667, 0.3333, 0.2212], ["Ga", 0.3333, 0.6667, 0.2212], ["Ga", 0.3333, 0.1667, 0.2212], ["Ga", 0.5, 0.5, 0.2212], ["Ga", 0.6667, 0.8333, 0.2212], ["Ga", 0.5, 0.0, 0.2212], ["Ga", 0.6667, 0.3333, 0.2212], ["Ga", 0.8333, 0.6667, 0.2212], ["Ga", 0.8333, 0.1667, 0.2212], ["N", 0.1667, 0.6667, 0.2349], ["N", 0.3333, 1.0, 0.2349], ["N", 0.1667, 0.1667, 0.2349], ["N", 0.3333, 0.5, 0.2349], ["N", 0.5, 0.8333, 0.2349], ["N", 0.5, 0.3333, 0.2349], ["N", 0.6667, 0.6667, 0.2349], ["N", 0.8333, 1.0, 0.2349], ["N", 0.6667, 0.1667, 0.2349], ["N", 0.8333, 0.5, 0.2349], ["N", 0.0, 0.8333, 0.2349], ["N", 1.0, 0.3333, 0.2349], ["H", 0.3333, 1.0, 0.2566], ["H", 0.1667, 0.1667, 0.2566], ["H", 0.3333, 0.5, 0.2566], ["H", 0.5, 0.8333, 0.2566], ["H", 0.6667, 0.6667, 0.2566], ["H", 0.6667, 0.1667, 0.2566], ["H", 0.8333, 0.5, 0.2566], ["H", 0.0, 0.8333, 0.2566], ["H", 1.0, 0.3333, 0.2566], ["Zr", 0.314, 0.2848, 0.9358], ["Dy", 0.2644, 0.1062, 0.7435], ["O", 0.2825, 0.7293, 0.7918], ["O", 0.1814, 0.3744, 0.6355], ["O", 0.5215, 0.8031, 0.9083], ["O", 0.3312, 0.9581, 0.741], ["O", 0.4101, 0.5628, 0.8596], ["O", 0.8632, 0.3485, 0.7447], ["O", 0.5046, 0.9897, 0.9633], ["O", 0.1749, 0.4035, 0.6898], ["Zr", 0.4401, 0.881, 0.8767], ["Zr", 0.3722, 0.0252, 0.9356], ["O", 0.1408, 0.4527, 0.7428], ["O", 0.1437, 0.2449, 0.9087], ["O", 0.7806, 0.8697, 0.8244], ["O", 0.8489, 0.3658, 0.845], ["O", 0.0581, 0.9621, 0.8384], ["O", 0.3316, 0.6644, 0.9621], ["O", 0.7832, 0.631, 0.6395], ["Zr", 0.1991, 0.8032, 0.7118], ["O", 0.0116, 0.7295, 0.6816], ["Dy", 0.9448, 0.8328, 0.7954], ["O", 0.4298, 0.5599, 0.8055], ["O", 0.4087, 0.4542, 0.909], ["O", 0.1396, 0.4838, 0.8533], ["O", 0.5397, 0.0359, 0.7924], ["Zr", 0.4435, 0.6227, 0.9333], ["O", 0.3428, 0.1779, 0.6398], ["O", 0.8299, 0.0106, 0.9133], ["Zr", 0.1728, 0.6701, 0.9359], ["Zr", 0.9919, 0.2987, 0.8324], ["O", 0.73, 0.5805, 0.6963], ["O", 0.226, 0.8526, 0.6352], ["O", 0.0291, 0.6889, 0.7384], ["O", 0.893, 0.3056, 0.9178], ["O", 0.0173, 0.5229, 0.9608], ["Dy", 0.1409, 0.9559, 0.662], ["O", 0.5531, 0.055, 0.9111], ["O", 0.8308, 0.646, 0.9563], ["O", 0.6763, 0.3812, 0.7915], ["Zr", 0.976, 0.1941, 0.9349], ["O", 0.5474, 0.792, 0.7473], ["O", 0.679, 0.8396, 0.6386], ["O", 0.278, 0.7126, 0.7388], ["O", 0.858, 0.8322, 0.7519], ["Zr", 0.8846, 0.0346, 0.6603], ["O", 0.1124, 0.9426, 0.7123], ["O", 0.4543, 0.4754, 0.961], ["Zr", 0.1964, 0.1479, 0.817], ["O", 0.9559, 0.4458, 0.6851], ["O", 0.7309, 0.77, 0.8764], ["O", 0.5255, 0.027, 0.638], ["Zr", 0.8184, 0.4939, 0.6643], ["O", 0.3525, 0.1594, 0.9115], ["O", 0.401, 0.2688, 0.817], ["O", 0.2791, 0.8564, 0.9071], ["O", 0.1531, 0.3, 0.9614], ["Zr", 0.625, 0.6661, 0.6648], ["Zr", 0.6893, 0.2246, 0.769], ["Dy", 0.7302, 0.236, 0.883], ["O", 0.2549, 0.7726, 0.855], ["O", 0.1462, 0.0045, 0.7837], ["Dy", 0.7577, 0.9564, 0.7298], ["O", 0.6724, 0.5711, 0.8188], ["O", 0.3384, 0.1533, 0.9645], ["O", 0.9264, 0.671, 0.8488], ["Zr", 0.2825, 0.3233, 0.6669], ["O", 0.3175, 0.6589, 0.6342], ["O", 0.4858, 0.5052, 0.6387], ["Zr", 0.1357, 0.5138, 0.6583], ["O", 0.7156, 0.404, 0.9005], ["O", 0.8671, 0.1595, 0.6345], ["O", 0.9786, 0.9502, 0.6344], ["O", 0.364, 0.968, 0.6826], ["O", 0.2697, 0.2843, 0.7724], ["O", 0.5121, 0.5082, 0.7472], ["Zr", 0.4094, 0.8327, 0.6587], ["Zr", 0.8254, 0.4615, 0.9347], ["O", 0.1579, 0.2617, 0.8498], ["Zr", 0.906, 0.7636, 0.7154], ["Dy", 0.6767, 0.0153, 0.8226], ["Zr", 0.4501, 0.8942, 0.761], ["O", 0.3783, 0.2305, 0.6951], ["O", 0.2044, 0.8451, 0.9598], ["Zr", 0.0797, 0.7682, 0.8753], ["O", 0.1064, 0.4507, 0.7988], ["O", 0.6421, 0.7995, 0.9573], ["Zr", 0.5479, 0.3974, 0.716], ["O", 0.2434, 0.6858, 0.6838], ["O", 0.4559, 0.4921, 0.6914], ["Zr", 0.8994, 0.9512, 0.8635], ["O", 0.2524, 0.5685, 0.9119], ["O", 0.0113, 0.6348, 0.9086], ["O", 0.8584, 0.1172, 0.8562], ["O", 0.6656, 0.3307, 0.6374], ["Zr", 0.8217, 0.5046, 0.8218], ["O", 0.9859, 0.0045, 0.9585], ["O", 0.8212, 0.2146, 0.7984], ["O", 0.5694, 0.0558, 0.8569], ["Zr", 0.502, 0.1725, 0.6638], ["Zr", 0.095, 0.2906, 0.7702], ["Zr", 0.5008, 0.4213, 0.7883], ["Zr", 0.3023, 0.6219, 0.8254], ["Zr", 0.6059, 0.6805, 0.8421], ["O", 0.9765, 0.1573, 0.741], ["Zr", 0.2437, 0.4177, 0.8805], ["O", 0.6339, 0.0593, 0.7416], ["O", 0.0067, 0.8904, 0.8936], ["O", 0.9801, 0.5138, 0.6341], ["Zr", 0.9623, 0.3096, 0.7133], ["O", 0.0245, 0.1653, 0.8048], ["O", 0.8113, 0.8554, 0.6914], ["Dy", 0.3934, 0.605, 0.7232], ["O", 0.8356, 0.1221, 0.6943], ["O", 0.6519, 0.3187, 0.6899], ["O", 0.8047, 0.1211, 0.963], ["O", 0.5041, 0.8019, 0.8388], ["Dy", 0.8667, 0.8323, 0.9308], ["O", 0.5149, 0.7588, 0.6844], ["O", 0.6868, 0.3346, 0.9619], ["O", 0.101, 0.1406, 0.6724], ["Zr", 0.6468, 0.9739, 0.9368], ["O", 0.504, 0.265, 0.7502], ["O", 0.9664, 0.6276, 0.7936], ["Zr", 0.109, 0.5997, 0.7672]]}, "structure_after_r2scan": {"lattice_angstrom": [[9.567, 5.524, 0.0], [-9.567, 5.524, 0.0], [0.0, 0.0, 46.96]], "sites_fractional": [["Ga", 0.0024, 0.5039, 0.5959], ["Ga", 0.1769, 0.8348, 0.5976], ["Ga", 0.9988, 0.9944, 0.5974], ["Ga", 0.1699, 0.3375, 0.5984], ["Ga", 0.3342, 0.6653, 0.5951], ["Ga", 0.3395, 0.1688, 0.5989], ["Ga", 0.5012, 0.5017, 0.5993], ["Ga", 0.6657, 0.8329, 0.5982], ["Ga", 0.5063, 0.0058, 0.5969], ["Ga", 0.6715, 0.3362, 0.5979], ["Ga", 0.8332, 0.6663, 0.5998], ["Ga", 0.8415, 0.168, 0.5975], ["N", 0.1693, 0.6671, 0.5825], ["N", 0.3414, 0.0074, 0.5833], ["N", 0.1693, 0.1673, 0.586], ["N", 0.3374, 0.4998, 0.5833], ["N", 0.5017, 0.8363, 0.5839], ["N", 0.5035, 0.336, 0.585], ["N", 0.6682, 0.6672, 0.5849], ["N", 0.8334, 0.9966, 0.5838], ["N", 0.675, 0.1712, 0.5842], ["N", 0.8344, 0.5028, 0.584], ["N", 0.0029, 0.8289, 0.5846], ["N", 0.0053, 0.3375, 0.5836], ["Ga", 0.1668, 0.667, 0.5416], ["Ga", 0.3345, 0.0014, 0.5422], ["Ga", 0.1673, 0.1669, 0.5432], ["Ga", 0.3341, 0.4995, 0.5421], ["Ga", 0.5007, 0.8342, 0.5422], ["Ga", 0.5002, 0.3338, 0.543], ["Ga", 0.667, 0.6665, 0.543], ["Ga", 0.833, 0.9992, 0.5424], ["Ga", 0.6681, 0.1676, 0.5425], ["Ga", 0.8332, 0.5008, 0.5424], ["Ga", 0.9999, 0.8318, 0.5429], ["Ga", 0.001, 0.334, 0.5423], ["N", 0.0, 0.5, 0.5285], ["N", 0.1667, 0.8333, 0.5285], ["N", 0.0, 0.0, 0.5285], ["N", 0.1667, 0.3333, 0.5285], ["N", 0.3333, 0.6667, 0.5285], ["N", 0.3333, 0.1667, 0.5285], ["N", 0.5, 0.5, 0.5285], ["N", 0.6667, 0.8333, 0.5285], ["N", 0.5, 0.0, 0.5285], ["N", 0.6667, 0.3333, 0.5285], ["N", 0.8333, 0.6667, 0.5285], ["N", 0.8333, 0.1667, 0.5285], ["Ga", 0.0, 0.5, 0.4869], ["Ga", 0.1667, 0.8333, 0.4869], ["Ga", 0.0, 0.0, 0.4869], ["Ga", 0.1667, 0.3333, 0.4869], ["Ga", 0.3333, 0.6667, 0.4869], ["Ga", 0.3333, 0.1667, 0.4869], ["Ga", 0.5, 0.5, 0.4869], ["Ga", 0.6667, 0.8333, 0.4869], ["Ga", 0.5, 0.0, 0.4869], ["Ga", 0.6667, 0.3333, 0.4869], ["Ga", 0.8333, 0.6667, 0.4869], ["Ga", 0.8333, 0.1667, 0.4869], ["N", 0.1667, 0.6667, 0.4732], ["N", 0.3333, 1.0, 0.4732], ["N", 0.1667, 0.1667, 0.4732], ["N", 0.3333, 0.5, 0.4732], ["N", 0.5, 0.8333, 0.4732], ["N", 0.5, 0.3333, 0.4732], ["N", 0.6667, 0.6667, 0.4732], ["N", 0.8333, 1.0, 0.4732], ["N", 0.6667, 0.1667, 0.4732], ["N", 0.8333, 0.5, 0.4732], ["N", 0.0, 0.8333, 0.4732], ["N", 1.0, 0.3333, 0.4732], ["Ga", 0.1667, 0.6667, 0.4316], ["Ga", 0.3333, 1.0, 0.4316], ["Ga", 0.1667, 0.1667, 0.4316], ["Ga", 0.3333, 0.5, 0.4316], ["Ga", 0.5, 0.8333, 0.4316], ["Ga", 0.5, 0.3333, 0.4316], ["Ga", 0.6667, 0.6667, 0.4316], ["Ga", 0.8333, 1.0, 0.4316], ["Ga", 0.6667, 0.1667, 0.4316], ["Ga", 0.8333, 0.5, 0.4316], ["Ga", 0.0, 0.8333, 0.4316], ["Ga", 1.0, 0.3333, 0.4316], ["N", 0.0, 0.5, 0.4179], ["N", 0.1667, 0.8333, 0.4179], ["N", 0.0, 0.0, 0.4179], ["N", 0.1667, 0.3333, 0.4179], ["N", 0.3333, 0.6667, 0.4179], ["N", 0.3333, 0.1667, 0.4179], ["N", 0.5, 0.5, 0.4179], ["N", 0.6667, 0.8333, 0.4179], ["N", 0.5, 0.0, 0.4179], ["N", 0.6667, 0.3333, 0.4179], ["N", 0.8333, 0.6667, 0.4179], ["N", 0.8333, 0.1667, 0.4179], ["Ga", 0.0, 0.5, 0.3763], ["Ga", 0.1667, 0.8333, 0.3763], ["Ga", 0.0, 0.0, 0.3763], ["Ga", 0.1667, 0.3333, 0.3763], ["Ga", 0.3333, 0.6667, 0.3763], ["Ga", 0.3333, 0.1667, 0.3763], ["Ga", 0.5, 0.5, 0.3763], ["Ga", 0.6667, 0.8333, 0.3763], ["Ga", 0.5, 0.0, 0.3763], ["Ga", 0.6667, 0.3333, 0.3763], ["Ga", 0.8333, 0.6667, 0.3763], ["Ga", 0.8333, 0.1667, 0.3763], ["N", 0.1667, 0.6667, 0.3626], ["N", 0.3333, 1.0, 0.3626], ["N", 0.1667, 0.1667, 0.3626], ["N", 0.3333, 0.5, 0.3626], ["N", 0.5, 0.8333, 0.3626], ["N", 0.5, 0.3333, 0.3626], ["N", 0.6667, 0.6667, 0.3626], ["N", 0.8333, 1.0, 0.3626], ["N", 0.6667, 0.1667, 0.3626], ["N", 0.8333, 0.5, 0.3626], ["N", 0.0, 0.8333, 0.3626], ["N", 1.0, 0.3333, 0.3626], ["H", 0.3333, 1.0, 0.3409], ["H", 0.1667, 0.1667, 0.3409], ["H", 0.3333, 0.5, 0.3409], ["H", 0.5, 0.8333, 0.3409], ["H", 0.6667, 0.6667, 0.3409], ["H", 0.6667, 0.1667, 0.3409], ["H", 0.8333, 0.5, 0.3409], ["H", 0.0, 0.8333, 0.3409], ["H", 1.0, 0.3333, 0.3409], ["Ga", 0.002, 0.5018, 0.0001], ["Ga", 0.171, 0.8361, 0.9992], ["Ga", 0.0001, 0.001, 0.9977], ["Ga", 0.1656, 0.33, 0.0004], ["Ga", 0.3331, 0.6656, 0.0016], ["Ga", 0.3339, 0.1649, 0.003], ["Ga", 0.4957, 0.4954, 0.9993], ["Ga", 0.6651, 0.8274, 0.9985], ["Ga", 0.5006, 0.998, 0.0023], ["Ga", 0.6677, 0.3319, 0.9997], ["Ga", 0.8333, 0.6616, 0.9967], ["Ga", 0.828, 0.161, 0.0014], ["N", 0.1677, 0.6683, 0.0139], ["N", 0.3344, 0.998, 0.0149], ["N", 0.1644, 0.1633, 0.0141], ["N", 0.3306, 0.4974, 0.014], ["N", 0.5025, 0.8306, 0.0139], ["N", 0.5021, 0.3342, 0.0139], ["N", 0.6666, 0.6624, 0.0118], ["N", 0.8309, 0.9937, 0.0133], ["N", 0.6658, 0.166, 0.0146], ["N", 0.8352, 0.5008, 0.0133], ["N", 0.9998, 0.832, 0.0112], ["N", 0.9977, 0.3314, 0.0128], ["Ga", 0.1666, 0.6672, 0.0553], ["Ga", 0.3331, 0.9992, 0.0559], ["Ga", 0.1654, 0.1657, 0.0554], ["Ga", 0.3331, 0.4994, 0.0554], ["Ga", 0.5011, 0.833, 0.0555], ["Ga", 0.5011, 0.3343, 0.0553], ["Ga", 0.6672, 0.6662, 0.0542], ["Ga", 0.8331, 0.9984, 0.0549], ["Ga", 0.6667, 0.1673, 0.0557], ["Ga", 0.8336, 0.5008, 0.0548], ["Ga", 0.9996, 0.8331, 0.0539], ["Ga", 0.9999, 0.3335, 0.055], ["N", 0.0, 0.5, 0.0689], ["N", 0.1667, 0.8333, 0.0689], ["N", 0.0, 0.0, 0.0689], ["N", 0.1667, 0.3333, 0.0689], ["N", 0.3333, 0.6667, 0.0689], ["N", 0.3333, 0.1667, 0.0689], ["N", 0.5, 0.5, 0.0689], ["N", 0.6667, 0.8333, 0.0689], ["N", 0.5, 0.0, 0.0689], ["N", 0.6667, 0.3333, 0.0689], ["N", 0.8333, 0.6667, 0.0689], ["N", 0.8333, 0.1667, 0.0689], ["Ga", 0.0, 0.5, 0.1106], ["Ga", 0.1667, 0.8333, 0.1106], ["Ga", 0.0, 0.0, 0.1106], ["Ga", 0.1667, 0.3333, 0.1106], ["Ga", 0.3333, 0.6667, 0.1106], ["Ga", 0.3333, 0.1667, 0.1106], ["Ga", 0.5, 0.5, 0.1106], ["Ga", 0.6667, 0.8333, 0.1106], ["Ga", 0.5, 0.0, 0.1106], ["Ga", 0.6667, 0.3333, 0.1106], ["Ga", 0.8333, 0.6667, 0.1106], ["Ga", 0.8333, 0.1667, 0.1106], ["N", 0.1667, 0.6667, 0.1242], ["N", 0.3333, 1.0, 0.1242], ["N", 0.1667, 0.1667, 0.1242], ["N", 0.3333, 0.5, 0.1242], ["N", 0.5, 0.8333, 0.1242], ["N", 0.5, 0.3333, 0.1242], ["N", 0.6667, 0.6667, 0.1242], ["N", 0.8333, 1.0, 0.1242], ["N", 0.6667, 0.1667, 0.1242], ["N", 0.8333, 0.5, 0.1242], ["N", 0.0, 0.8333, 0.1242], ["N", 1.0, 0.3333, 0.1242], ["Ga", 0.1667, 0.6667, 0.1659], ["Ga", 0.3333, 1.0, 0.1659], ["Ga", 0.1667, 0.1667, 0.1659], ["Ga", 0.3333, 0.5, 0.1659], ["Ga", 0.5, 0.8333, 0.1659], ["Ga", 0.5, 0.3333, 0.1659], ["Ga", 0.6667, 0.6667, 0.1659], ["Ga", 0.8333, 1.0, 0.1659], ["Ga", 0.6667, 0.1667, 0.1659], ["Ga", 0.8333, 0.5, 0.1659], ["Ga", 0.0, 0.8333, 0.1659], ["Ga", 1.0, 0.3333, 0.1659], ["N", 0.0, 0.5, 0.1795], ["N", 0.1667, 0.8333, 0.1795], ["N", 0.0, 0.0, 0.1795], ["N", 0.1667, 0.3333, 0.1795], ["N", 0.3333, 0.6667, 0.1795], ["N", 0.3333, 0.1667, 0.1795], ["N", 0.5, 0.5, 0.1795], ["N", 0.6667, 0.8333, 0.1795], ["N", 0.5, 0.0, 0.1795], ["N", 0.6667, 0.3333, 0.1795], ["N", 0.8333, 0.6667, 0.1795], ["N", 0.8333, 0.1667, 0.1795], ["Ga", 0.0, 0.5, 0.2212], ["Ga", 0.1667, 0.8333, 0.2212], ["Ga", 0.0, 0.0, 0.2212], ["Ga", 0.1667, 0.3333, 0.2212], ["Ga", 0.3333, 0.6667, 0.2212], ["Ga", 0.3333, 0.1667, 0.2212], ["Ga", 0.5, 0.5, 0.2212], ["Ga", 0.6667, 0.8333, 0.2212], ["Ga", 0.5, 0.0, 0.2212], ["Ga", 0.6667, 0.3333, 0.2212], ["Ga", 0.8333, 0.6667, 0.2212], ["Ga", 0.8333, 0.1667, 0.2212], ["N", 0.1667, 0.6667, 0.2349], ["N", 0.3333, 1.0, 0.2349], ["N", 0.1667, 0.1667, 0.2349], ["N", 0.3333, 0.5, 0.2349], ["N", 0.5, 0.8333, 0.2349], ["N", 0.5, 0.3333, 0.2349], ["N", 0.6667, 0.6667, 0.2349], ["N", 0.8333, 1.0, 0.2349], ["N", 0.6667, 0.1667, 0.2349], ["N", 0.8333, 0.5, 0.2349], ["N", 0.0, 0.8333, 0.2349], ["N", 1.0, 0.3333, 0.2349], ["H", 0.3333, 1.0, 0.2566], ["H", 0.1667, 0.1667, 0.2566], ["H", 0.3333, 0.5, 0.2566], ["H", 0.5, 0.8333, 0.2566], ["H", 0.6667, 0.6667, 0.2566], ["H", 0.6667, 0.1667, 0.2566], ["H", 0.8333, 0.5, 0.2566], ["H", 0.0, 0.8333, 0.2566], ["H", 1.0, 0.3333, 0.2566], ["Zr", 0.3185, 0.2944, 0.9351], ["Dy", 0.2686, 0.1115, 0.7437], ["O", 0.2911, 0.7431, 0.7919], ["O", 0.1976, 0.3754, 0.6375], ["O", 0.5232, 0.8127, 0.9081], ["O", 0.3393, 0.9573, 0.7413], ["O", 0.4144, 0.5611, 0.8576], ["O", 0.7661, 0.3675, 0.7415], ["O", 0.5075, 0.9952, 0.963], ["O", 0.2576, 0.4488, 0.6908], ["Zr", 0.4424, 0.8939, 0.8763], ["Zr", 0.3765, 0.0351, 0.9356], ["O", 0.0364, 0.432, 0.7435], ["O", 0.1481, 0.2553, 0.9082], ["O", 0.7853, 0.8856, 0.8249], ["O", 0.8619, 0.3838, 0.8456], ["O", 0.0564, 0.9684, 0.8392], ["O", 0.332, 0.6695, 0.962], ["O", 0.7965, 0.6342, 0.6399], ["Zr", 0.2202, 0.8069, 0.7104], ["O", 0.0413, 0.736, 0.6819], ["Dy", 0.9359, 0.8379, 0.7941], ["O", 0.4415, 0.5778, 0.8034], ["O", 0.4112, 0.4652, 0.9085], ["O", 0.1497, 0.4999, 0.8517], ["O", 0.5319, 0.0301, 0.7933], ["Zr", 0.4462, 0.6321, 0.9331], ["O", 0.3595, 0.1766, 0.6402], ["O", 0.8342, 0.0204, 0.9124], ["Zr", 0.1751, 0.679, 0.9357], ["Zr", 0.9966, 0.3146, 0.8305], ["O", 0.774, 0.5768, 0.6976], ["O", 0.2286, 0.8589, 0.6342], ["O", 0.0484, 0.7111, 0.7391], ["O", 0.8988, 0.3146, 0.9176], ["O", 0.0199, 0.5302, 0.9606], ["Dy", 0.1582, 0.9647, 0.6614], ["O", 0.5583, 0.0659, 0.9108], ["O", 0.8323, 0.6522, 0.9565], ["O", 0.6612, 0.3794, 0.7987], ["Zr", 0.9804, 0.2027, 0.9345], ["O", 0.5573, 0.7961, 0.7494], ["O", 0.6392, 0.8131, 0.6378], ["O", 0.2826, 0.6959, 0.7386], ["O", 0.8669, 0.841, 0.7498], ["Zr", 0.9301, 0.071, 0.664], ["O", 0.1331, 0.9526, 0.7106], ["O", 0.458, 0.4835, 0.9606], ["Zr", 0.1822, 0.151, 0.8175], ["O", 0.9692, 0.4269, 0.6859], ["O", 0.737, 0.7833, 0.8771], ["O", 0.537, 0.0227, 0.6368], ["Zr", 0.8437, 0.4937, 0.6638], ["O", 0.3579, 0.1695, 0.9111], ["O", 0.3807, 0.2794, 0.8122], ["O", 0.2826, 0.8663, 0.9077], ["O", 0.1556, 0.3051, 0.9613], ["Zr", 0.6535, 0.6722, 0.6649], ["Zr", 0.6563, 0.2221, 0.7732], ["Dy", 0.7398, 0.2468, 0.8822], ["O", 0.2573, 0.7959, 0.8552], ["O", 0.1384, 0.0178, 0.7828], ["Dy", 0.7509, 0.9469, 0.7272], ["O", 0.6885, 0.6012, 0.8166], ["O", 0.3398, 0.1607, 0.9642], ["O", 0.9261, 0.6792, 0.8507], ["Zr", 0.3342, 0.3482, 0.6677], ["O", 0.3294, 0.6616, 0.6345], ["O", 0.4949, 0.5007, 0.6392], ["Zr", 0.159, 0.5123, 0.6615], ["O", 0.721, 0.4126, 0.9003], ["O", 0.8929, 0.1665, 0.6342], ["O", 0.9872, 0.9602, 0.6361], ["O", 0.3924, 0.9678, 0.6826], ["O", 0.2626, 0.312, 0.759], ["O", 0.5598, 0.52, 0.7476], ["Zr", 0.4467, 0.8301, 0.6591], ["Zr", 0.8283, 0.4702, 0.9346], ["O", 0.1491, 0.267, 0.8497], ["Zr", 0.9287, 0.7725, 0.7146], ["Dy", 0.6837, 0.0252, 0.8225], ["Zr", 0.4499, 0.8874, 0.7617], ["O", 0.4251, 0.2447, 0.6947], ["O", 0.2082, 0.8522, 0.96], ["Zr", 0.0831, 0.7836, 0.8757], ["O", 0.1221, 0.4633, 0.7971], ["O", 0.6454, 0.8072, 0.9568], ["Zr", 0.5975, 0.3952, 0.7199], ["O", 0.2709, 0.6949, 0.6832], ["O", 0.5171, 0.5068, 0.6924], ["Zr", 0.9035, 0.967, 0.865], ["O", 0.2568, 0.5803, 0.9109], ["O", 0.0139, 0.6478, 0.9091], ["O", 0.8616, 0.1328, 0.8554], ["O", 0.6792, 0.3365, 0.6377], ["Zr", 0.8272, 0.5187, 0.8229], ["O", 0.9857, 0.0075, 0.9584], ["O", 0.8171, 0.2314, 0.7986], ["O", 0.5754, 0.0673, 0.8563], ["Zr", 0.5215, 0.1679, 0.664], ["Zr", 0.0798, 0.2969, 0.7648], ["Zr", 0.5116, 0.4431, 0.7886], ["Zr", 0.3099, 0.6295, 0.8237], ["Zr", 0.6142, 0.695, 0.8428], ["O", 0.9335, 0.161, 0.7391], ["Zr", 0.2467, 0.4293, 0.8798], ["O", 0.6502, 0.0774, 0.7424], ["O", 0.0107, 0.9058, 0.8944], ["O", 0.0014, 0.5166, 0.6355], ["Zr", 0.854, 0.28, 0.7165], ["O", 0.0276, 0.1825, 0.8014], ["O", 0.8336, 0.8593, 0.6886], ["Dy", 0.4266, 0.6032, 0.7229], ["O", 0.8036, 0.1029, 0.6915], ["O", 0.6903, 0.3011, 0.6897], ["O", 0.8086, 0.1288, 0.9625], ["O", 0.507, 0.8096, 0.84], ["Dy", 0.8659, 0.837, 0.9308], ["O", 0.5445, 0.7639, 0.689], ["O", 0.689, 0.3396, 0.9615], ["O", 0.1335, 0.1632, 0.6751], ["Zr", 0.6498, 0.9832, 0.9362], ["O", 0.4957, 0.2573, 0.754], ["O", 0.9659, 0.6386, 0.7935], ["Zr", 0.1097, 0.6116, 0.7671]]}, "definitions": "The barrier for holes is the channel's valence edge less the insulator's, and that for electrons is the insulator's conduction edge less the channel's. By our own rule, the glass's valence edge passes over one filled level for every 20 anions, which in oxides usually puts it 0.2 to 0.7 eV under the highest, and with nitrogen can put it further. Its conduction edge passes over up to as many empty levels that are spread over fewer than ten atoms.", "run_times": ["r²SCAN and HSE06 on the channel's crystal in our DFT code (4 atoms): 11 s on 16 vCPUs (Intel Xeon).", "melt, quench and vibrations of the glass with PET-MAD, 6 runs (87 atoms): 857 to 2,019 s each on 4 vCPUs (AMD EPYC, Intel Xeon).", "r²SCAN relaxation of the glass in our DFT code, 6 runs (87 atoms): 115 to 360 s each on 16 vCPUs (AMD EPYC, Intel Xeon).", "levels of the glass in our DFT code, once with HSE06 and twice with dielectric-dependent PBE0, 6 runs (87 atoms): 137 to 393 s each on 16 vCPUs (AMD EPYC, Intel Xeon).", "melt and quench of the insulator on the channel with PET-MAD, 10 runs (293 atoms): 800 to 1,770 s each on 16 vCPUs (AMD EPYC, Intel Xeon).", "r²SCAN relaxation of the stack in our DFT code, 10 runs (383 atoms): 361 to 1,675 s each on 16 vCPUs (AMD EPYC, Intel Xeon)."]}